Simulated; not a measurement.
{"formula": "Ti5Mo3", "space_group": "Pmm2", "property": "Bader charges", "method": {"name": "r²SCAN, with Bader's analysis of the density", "program": "our DFT code", "known_error": "In our tests on over 100 crystals, our DFT code's and VASP's mean charges of an element differed by 0.01 e in the median, and by about 0.3 e at most, in perchlorates, where our DFT code's match a calculation with all the electrons."}, "notes": ["Sites are numbered by element in the order of the structure's list, and are given only where an element's atoms differ by 0.05 e or more.", "A Bader charge is not an oxidation state: in a salt it's usually smaller, and in an alloy it also counts how the atoms share the space.", "Our own script averages the atoms' charges, and gives any maximum of the density on a bond between two like atoms of a non-metal or metalloid to those atoms.", "Electrons between the atoms, as in an electride, count as an atom's unless the density has a maximum there."], "structure": {"cell": {"a": 3.176, "b": 6.358, "c": 6.476}, "sites": [["Ti", "1a", 0, 0, 0], ["Ti", "1a", 0, 0, 0.4574], ["Ti", "1b", 0, 0.5, 0.001], ["Ti", "2h", 0.5, 0.2653, 0.7213], ["Mo", "1b", 0, 0.5, 0.4736], ["Mo", "2h", 0.5, 0.2532, 0.2384]], "relaxed_in": "r²SCAN", "starting_structure": "a calculated one from the Alexandria database"}, "values": {"mean_charges_e": {"Ti": 0.67, "Mo": -1.11}, "charges_of_unlike_sites_e": {"Ti1": 0.73, "Ti2": 0.81, "Ti3": 0.84, "Ti4": 0.48, "Mo1": -1.03, "Mo2": -1.15}, "mean_basin_volumes_Å3": {"Ti": 13.6, "Mo": 20.9}}, "ground_state": {"method": "r²SCAN", "program": "our DFT code", "energy_above_hull_meV_per_atom": 60, "magnetic_order": "none"}, "run_times": {"this_property": ["Our DFT code, r²SCAN single point with Bader charges (8 atoms, 640 k-points): 56 s on 4 vCPUs (AMD EPYC)."]}}